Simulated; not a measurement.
{"formula": "Ba5PdAu2O", "space_group": "Cmc2_1", "property": "plasma frequency and Fermi velocity", "method": {"name": "r²SCAN", "program": "The DFT code and BoltzTraP2 26.3.1", "known_error": "In our tests on 28 metals, its plasma frequencies missed the measured ones by 13% in the median and were mostly too high, most of all in the magnets Fe and FeSn, at 1.7 and 2.6 times the measured."}, "notes": ["BoltzTraP2 interpolated the bands from 3003 irreducible k-points. The sums over the Fermi surface are at 300 K, without spin–orbit coupling. The plasma frequency is Drude's, unscreened. All electrons are taken to have one mean free path λ, which isn't calculated. Correlations that make electrons heavier are left out."], "values": {"plasma_frequency_eV": 1.57, "rms_fermi_velocity_1e5_m_per_s": 2.76, "resistivity_times_mean_free_path_1e-16_ohm_m2": 58.4, "lowest_plasma_frequency_eV": 1.39, "highest_plasma_frequency_eV": 1.73, "resistivity_times_mean_free_path_along_best_axis_1e-16_ohm_m2": 53.4, "resistivity_times_mean_free_path_along_worst_axis_1e-16_ohm_m2": 70.0}, "structure": {"cell": {"a": 4.562, "b": 19.781, "c": 13.884}, "sites": [["Ba", "4a", 0, 0.0088, 0], ["Ba", "4a", 0, 0.1577, 0.2585], ["Ba", "4a", 0, 0.1698, 0.6227], ["Ba", "4a", 0, 0.2085, 0.933], ["Ba", "4a", 0, 0.4749, 0.2339], ["Pd", "4a", 0, 0.3144, 0.2841], ["Au", "4a", 0, 0.3697, 0.5795], ["Au", "4a", 0, 0.3862, 0.9258], ["O", "4a", 0, 0.0436, 0.6559]], "relaxed_in": "r²SCAN", "starting_structure": "a calculated one from the Alexandria database"}, "ground_state": {"method": "r²SCAN", "program": "dft", "energy_above_hull_meV_per_atom": 36, "magnetic_order": "none"}, "notes_on_the_results": {"notes": ["The plasma frequency is 1.73 eV along c, 1.57 along b and 1.39 along a, with a root mean square of 1.57. On their own k-mesh, these sums have 0.43 states per eV and atom at the Fermi level.", "The resistivity times λ is 53.4 × 10⁻¹⁶ Ω m² along c, 54.4 along b and 70.0 along a, with a harmonic mean of 58.4."]}, "run_times": {"this_property": ["r²SCAN single point with band energies, 15 runs (18 atoms, 80 k-points): from 32 s (bands at 28 k-points) to 3.7 min (bands at 751 k-points) on 16 vCPUs, summing to 34 min.", "BoltzTraP2, band interpolation and Boltzmann transport, 6 runs (18 atoms, 8 bands): from 2 s (28 irreducible k-points) to 57 s (3,003 irreducible k-points) on 4 vCPUs, summing to 75 s.", "Together these used 9.1 vCPU-hours."]}}